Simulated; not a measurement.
{"formula": "NaNbS6", "space_group": "Cc", "property": "Pockels effect", "method": {"name": "r²SCAN perturbation theory for χ⁽²⁾, the Raman tensors, the Born charges and the vibrations at Γ, in a clamped cell at 0 K and at low optical frequency", "program": "The DFT code, with our own scripts for combining those by Veithen, Gonze and Ghosez's formula", "known_error": "In our tests on ten bulk crystals with gaps over 1.5 eV in r²SCAN, a main entry was typically 16% from the measured one and 0.6 to 1.3 times it, but three or four times off against films of AlN and GaN, and other entries were rougher."}, "notes": ["r is in Voigt's notation, with x along a, y along b and z normal to both. Symmetry gives the entries that aren't listed, and all change sign in the inverted crystal.", "Each largest value is over all polarisations of the light and directions of the field. The field's sense, which isn't given, is the one that makes r positive, and its parts' signs follow that.", "A field E changes the refractive index n by −n³rE/2.", "The electrons' and the ions' parts are given for the six largest entries only.", "The remaining notes are on the crystal's structure and ground state.", "The gap in r²SCAN is typically 20 to 30% too narrow, by our tests."], "structure": {"cell": {"a": 7.547, "b": 12.801, "c": 7.237, "beta": 97.36}, "sites": [["Na", "4a", 0, 0.1685, 0], ["Nb", "4a", 0.0086, 0.4862, 0.2526], ["S", "4a", 0.1035, 0.3618, 0.517], ["S", "4a", 0.1598, 0.3907, 0.0101], ["S", "4a", 0.2576, 0.0268, 0.4687], ["S", "4a", 0.3117, 0.1402, 0.2825], ["S", "4a", 0.3347, 0.4707, 0.1999], ["S", "4a", 0.401, 0.1943, 0.826]], "relaxed_in": "r²SCAN", "starting_structure": "a calculated one from the Materials Cloud three-dimensional crystals database, as copied in the data set Massive Atomic Diversity"}, "values": {"largest_r_pm_per_V": 1.77, "largest_n3r_pm_per_V": 20.1, "largest_n3r_over_the_permittivity_along_the_field_pm_per_V": 2.53, "of_the_largest_r": {"light_polarised": "along a", "field": "at θ = 87° from z and φ = 0° from x", "electrons_part_pm_per_V": 1.74, "ions_part_pm_per_V": 0.03, "clamped_permittivity_along_the_field": 7.95, "vibrations_that_give_most": [{"frequency_cm-1": 84, "part_pm_per_V": 0.47, "kinetic_energy": "48% on S and 46% on Na"}, {"frequency_cm-1": 254, "part_pm_per_V": -0.37, "kinetic_energy": "94% on S"}, {"frequency_cm-1": 521, "part_pm_per_V": -0.32, "kinetic_energy": "99% on S"}]}, "of_the_largest_n3r": {"light_polarised": "at θ = 73° from z and φ = 180° from x", "field": "at θ = 82° from z and φ = 180° from x", "refractive_index": 2.29, "r_pm_per_V": 1.68, "electrons_part_pm_per_V": 1.64, "ions_part_pm_per_V": 0.04, "vibrations_that_give_most": [{"frequency_cm-1": 254, "part_pm_per_V": -0.31, "kinetic_energy": "94% on S"}, {"frequency_cm-1": 84, "part_pm_per_V": 0.3, "kinetic_energy": "48% on S and 46% on Na"}]}, "r_pm_per_V": {"r11": -1.77, "r23": 1.33, "r42": 0.72, "r53": -0.53, "r62": 0.32, "r31": -0.32, "r33": 0.27, "r21": 0.16, "r13": -0.1, "r51": 0.04}, "electrons_parts_pm_per_V": {"r11": -1.75, "r23": 0.82, "r42": 0.58, "r53": -0.37, "r62": 0.49, "r31": -0.26}, "ions_parts_pm_per_V": {"r11": -0.02, "r23": 0.51, "r42": 0.15, "r53": -0.16, "r62": -0.17, "r31": -0.06}, "refractive_indices_for_light_polarised": {"at θ = 85° from z and φ = 0° from x": 2.237, "along b": 2.266, "at θ = 5° from z and φ = 180° from x": 2.735}}, "ground_state": {"method": "r²SCAN", "program": "dft", "energy_above_hull_meV_per_atom": 0, "magnetic_order": "none"}, "notes_on_the_results": {"notes": ["The electrons' response keeps r²SCAN's own gap, which is about 1.9 eV on its k-mesh, though a mesh can miss the band edges. The cell is clamped, as above its acoustic resonances, so the part that a piezoelectric strain adds is left out.", "The ratio of n³r to the clamped permittivity along the field is largest for about the same light and field as r."]}, "run_times": {"this_property": ["r²SCAN DFPT Raman tensors and χ⁽²⁾ with their ground state (16 atoms, 36 k-points, 4×4×4 k-mesh for the density and further k-points of its own for the field's response): 3.2 min on 16 vCPUs (Intel Xeon).", "r²SCAN DFPT Γ-point phonons, permittivity and Born charges with their ground state (16 atoms, 60 k-points, further k-points of its own for the field's response): 1.7 min on 16 vCPUs (Intel Xeon).", "Together these used 79 vCPU-minutes."]}}